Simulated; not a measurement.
{"formula": "SrMnO3", "space_group": "C222_1", "property": "magnetic ordering temperature, exchange couplings and magnons", "method": {"name": "r²SCAN linear response, with a classical Monte Carlo", "program": "The DFT code and UppASD 6.0.2"}, "notes": ["The spins are turned slightly, with all the electrons free to relax, and the energy is mapped on E = −Σ J e·e over pairs of unit vectors, so a positive J favours parallel spins.", "The magnons are from linear spin-wave theory without anisotropy.", "The response leaves out the U with which the crystal was relaxed.", "The Curie–Weiss temperature is much rougher than an ordering temperature, and can have the wrong sign where couplings compete.", "A coupling's neighbours are the number of such pairs that an atom of its first site has, on average.", "With the same couplings, quantum spins S would have mean-field and Curie–Weiss temperatures (S + 1)/S times as large as these classical ones.", "The remaining notes are on the crystal's structure and ground state.", "In our tests on oxides, the gap in r²SCAN with a U missed measured ones by 0.5 eV on average, and was about as often too wide as too narrow.", "r²SCAN+U can choose the wrong magnetic order, or give one to a crystal that really has none."], "values": {"neel_temperature_K": 193, "mean_field_temperature_K": 321, "curie_weiss_temperature_K": -357, "model_keeps_the_order": true, "magnon_bandwidth_meV": 57, "fastest_magnon_speed_km_per_s": 17, "mean_spins_with_what_they_induce_μB": {"Mn": 2.88}, "chief_couplings": [{"pair": "Mn–Mn", "distance_Å": 2.5, "neighbours": 1, "spins": "opposed", "J_meV": -17.2}, {"pair": "Mn–Mn", "distance_Å": 3.76, "neighbours": 3, "spins": "opposed", "J_meV": -23.6}, {"pair": "Mn–Mn", "distance_Å": 5.45, "neighbours": 6, "spins": "parallel", "J_meV": -0.8}, {"pair": "Mn–Mn", "distance_Å": 5.45, "neighbours": 2, "spins": "parallel", "J_meV": 0.3}]}, "structure": {"cell": {"a": 5.452, "b": 9.434, "c": 9.085}, "sites": [["Sr", "4a", 0.0167, 0, 0], ["Sr", "4b", 0, 0.3359, 0.25], ["Mn", "8c", 0.0156, 0.3329, 0.887], ["O", "4a", 0.5344, 0, 0], ["O", "4b", 0, 0.8193, 0.25], ["O", "8c", 0.2153, 0.2498, 0.4867], ["O", "8c", 0.227, 0.4086, 0.7382]], "relaxed_in": "r²SCAN+U (U = 1.7 eV on Mn)", "starting_structure": "a calculated one from the Materials Project"}, "measured": ["The measured magnetic order is antiferromagnetic, at 1.5 K, by neutron diffraction, on a powder (Daoud-Aladine et al., arXiv:cond-mat/0609235, 2006).", "The measured Néel temperature is about 280 K, by magnetic susceptibility, on a polycrystal (Daoud-Aladine et al., arXiv:cond-mat/0609235, 2006).", "A real order can be non-collinear, or repeat over a longer distance than any of the few arrangements that are calculated."], "ground_state": {"method": "r²SCAN+U", "program": "dft", "energy_above_hull_meV_per_atom": 0, "magnetic_order": "antiferromagnetic"}, "notes_on_the_results": {"notes": ["In this calculation it is an insulator.", "All of one atom's couplings add up to: Mn +83.1 meV. In such a sum each counts as positive where it favours this order. The model fades them out between 7 and 14 Å, and each sum is of the faded ones, though the chief couplings are given whole. In the model, parallel spins lie 88 meV per spin above this order, with the structure held.", "In the model this order is stable against every small turn, so no spiral, canting or other order lies lower.", "The response is on a k-mesh of 108 points, with a smearing of 0.05 eV.", "For Cr, Mn, Fe and Ni, r²SCAN's couplings are usually too strong (judging by Alaei et al., arXiv:2504.15764). Classical spins order too low, which partly hides that in the temperature."]}, "run_times": {"this_property": ["r²SCAN single point (20 atoms, 75 k-points, spin-polarised, light settings): 11 s on 16 vCPUs (AMD EPYC).", "r²SCAN single point with exchange couplings (20 atoms, 108 k-points, spin-polarised): 2.5 min on 16 vCPUs (Intel Xeon).", "UppASD, classical Heisenberg Monte Carlo temperature scan with the model's ground state and spin waves (4 spins and 384 couplings per cell, supercells of some thousands of spins): 1.7 min on 2 vCPUs (AMD EPYC).", "Together these used 46 vCPU-minutes."]}}